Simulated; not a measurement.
{"formula": "Mo6Fe3PtN2", "space_group": "P2_1", "property": "orbital make-up of the electronic states", "method": {"name": "r²SCAN, with Löwdin's projections of the states", "program": "our DFT code", "known_error": "In our tests on 61 crystals, our DFT code and VASP agreed within 0.05 eV on a centre and 1 point on a share nine times in ten, but another choice of orbitals often changes a share by 10 to 60% of itself, and typically moves a centre by 0.1 eV, or by 0.3 for an early metal's d and 0.7 for a metal's p."}, "notes": ["Our DFT code projects the states on free atoms' orbitals, made orthogonal by Löwdin's method, and our own script averages over energy, so counts and shares are approximate.", "A shell's centre is the mean energy of the middle 80% of its filled states, over all its element's atoms, and its marks are the means around their 10% and 90% points. Its count includes its share of the bonds, so a formally empty shell has one too.", "What a shell has below the lowest energy that is counted, as in the 2s bands of N, O and F, is left out, so its count can be short.", "Energies are from the Fermi level, and states are counted down to −12 eV. A shell may have gaps between its marks, so its centre is a mean and needn't be a level. Weight in a distant band can pull a mark far out, and the centre too.", "Densities of states are of both spins, and are converged to about 5%, except beside narrow peaks and in dips. Those at the Fermi level are averaged over about 0.1 eV, so beside a steep edge they take in its tail.", "The rest of the states lies in shells that aren't named, such as most elements' outer s, or in no orbital, as between the atoms. Most metals' empty p shells aren't projected on, so their neighbours' counts and shares take in part of that weight.", "These states are calculated without spin–orbit coupling, which would split Pt 5d.", "The remaining notes are on the crystal's structure and ground state.", "r²SCAN can give a metal moments that are too large, or that the real one lacks, and can choose the wrong order."], "structure": {"cell": {"a": 6.733, "b": 6.742, "c": 6.753, "beta": 89.37}, "sites": [["Mo", "2a", 0.0485, 0, 0.4602], ["Mo", "2a", 0.1284, 0.6725, 0.2001], ["Mo", "2a", 0.2109, 0.4276, 0.8664], ["Mo", "2a", 0.292, 0.3283, 0.3763], ["Mo", "2a", 0.3861, 0.0882, 0.7014], ["Mo", "2a", 0.451, 0.7534, 0.954], ["Fe", "2a", 0.0786, 0.8058, 0.8101], ["Fe", "2a", 0.3192, 0.6988, 0.5658], ["Fe", "2a", 0.4346, 0.9498, 0.324], ["Pt", "2a", 0.1832, 0.0624, 0.0653], ["N", "2a", 0.1253, 0.2489, 0.6284], ["N", "2a", 0.373, 0.4992, 0.1209]], "relaxed_in": "r²SCAN", "starting_structure": "a calculated one from the Materials Project"}, "values": {"filled_shells": {"Mo 4d": {"electrons_per_atom": 5.1, "centre_eV": -3.07, "lower_mark_eV": -6.5, "upper_mark_eV": -0.7}, "Fe 3d": {"electrons_per_atom": 6.6, "centre_eV": -2.93, "lower_mark_eV": -4.8, "upper_mark_eV": -0.8}, "Pt 5d": {"electrons_per_atom": 8.8, "centre_eV": -4.37, "lower_mark_eV": -5.8, "upper_mark_eV": -1.7}, "N 2p": {"electrons_per_atom": 4.0, "centre_eV": -6.48, "lower_mark_eV": -8.0, "upper_mark_eV": -3.4}}, "states_at_the_fermi_level_per_eV_per_atom": 0.54, "mean_states_per_eV_per_atom_in_ranges_from_the_fermi_level": {"−1.5 to 0 eV": 0.74, "−0.3 to 0 eV": 0.58, "0 to 0.3 eV": 0.65, "0 to 1.5 eV": 0.81}, "shares_at_the_fermi_level_percent": {"Mo 4d": 52, "Fe 3d": 36, "Pt 5d": 4, "N 2p": 2, "the rest": 6}, "states_at_the_fermi_level_per_eV_per_atom_of_its_element": {"Mo 4d": 0.56, "Fe 3d": 0.78, "Pt 5d": 0.26, "N 2p": 0.069}}, "ground_state": {"method": "r²SCAN", "program": "our DFT code", "energy_above_hull_meV_per_atom": 27, "magnetic_order": "ferromagnetic"}, "notes_on_the_results": {"notes": ["Within 1.5 eV of the Fermi level the density of states, per eV and atom and averaged over about 0.1 eV, is highest (1.14) at the upper end of that range. Within 1.5 eV of the Fermi level it is lowest (0.54) at −0.05 eV."]}, "run_times": {"this_property": ["Our DFT code, r²SCAN single point with density of states (24 atoms, 6×6×6 k-mesh, 10×10×10 k-mesh for the density of states, spin-polarised): 40 min on 16 vCPUs (Intel Xeon)."]}}